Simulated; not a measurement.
{"formula": "Sr5(AsO4)3Cl", "space_group": "P6_3/m", "property": "infrared spectrum", "method": {"name": "r²SCAN, from the harmonic vibrations at Γ and the Born charges", "program": "dft", "known_error": "In our tests of r²SCAN on 200 measured infrared and Raman lines of 41 crystals, half of the frequencies were within 1.6% and nine in ten within 7%, soft ones worst, but no intensity was compared with a measurement."}, "notes": ["By symmetry, the optical modes are 12Ag + 8E1g + 12E2g, seen in Raman spectra alone; 8Au + 12E1u, seen in infrared spectra alone; and 8Bg + 13Bu + 9E2u, seen in neither.", "Only a few kinds of bond are examined in naming a mode's motion, so it may also stretch others.", "The lines are at their harmonic, transverse frequencies. Stability away from Γ wasn't calculated. Intensities are areas, averaged over directions and for a mole of the formula as it's written. A relative one has the largest as 100, and is null where symmetry forbids the line. Brackets give the direction of the field that is absorbed. Only the main shares of the kinetic energy are given.", "The remaining notes are on the crystal's structure and ground state.", "The gap in r²SCAN is typically 20 to 30% too narrow, by our tests."], "values": {"infrared_active_lines": 20, "strongest_line_cm-1": 811, "its_intensity_km_per_mol": 2968, "total_intensity_km_per_mol": 9652, "highest_polar_longitudinal_frequency_cm-1": 876, "lines": [{"frequency_cm-1": 52, "symmetry": "E1g", "relative_intensity": null, "raman_active": true, "kinetic_energy": "O 46%, Sr 43%"}, {"frequency_cm-1": 52, "symmetry": "Au (∥ c)", "relative_intensity": 0, "raman_active": false, "kinetic_energy": "Cl 73%, O 22%"}, {"frequency_cm-1": 68, "symmetry": "E1u (⊥ c)", "relative_intensity": 3, "raman_active": false, "kinetic_energy": "Sr 50%, O 25%"}, {"frequency_cm-1": 71, "symmetry": "E2u", "relative_intensity": null, "raman_active": false, "kinetic_energy": "O 41%, Sr 37%"}, {"frequency_cm-1": 76, "symmetry": "Bu", "relative_intensity": null, "raman_active": false, "kinetic_energy": "Sr 45%, As 28%, O 27%"}, {"frequency_cm-1": 81, "symmetry": "E2g", "relative_intensity": null, "raman_active": true, "kinetic_energy": "Sr 69%, O 23%"}, {"frequency_cm-1": 83, "symmetry": "Bg", "relative_intensity": null, "raman_active": false, "kinetic_energy": "O 59%, Sr 39%", "motion": "turns AsO₄ groups"}, {"frequency_cm-1": 85, "symmetry": "E1g", "relative_intensity": null, "raman_active": true, "kinetic_energy": "Sr 62%, O 19%, As 18%"}, {"frequency_cm-1": 88, "symmetry": "Ag", "relative_intensity": null, "raman_active": true, "kinetic_energy": "Sr 78%"}, {"frequency_cm-1": 91, "symmetry": "E2g", "relative_intensity": null, "raman_active": true, "kinetic_energy": "Sr 75%"}, {"frequency_cm-1": 95, "symmetry": "E2u", "relative_intensity": null, "raman_active": false, "kinetic_energy": "Sr 66%, As 21%"}, {"frequency_cm-1": 101, "symmetry": "Bg", "relative_intensity": null, "raman_active": false, "kinetic_energy": "Sr 58%, As 21%, O 20%"}, {"frequency_cm-1": 109, "symmetry": "E1u (⊥ c)", "relative_intensity": 14, "raman_active": false, "kinetic_energy": "Sr 62%, O 23%"}, {"frequency_cm-1": 112, "symmetry": "Ag", "relative_intensity": null, "raman_active": true, "kinetic_energy": "O 41%, As 40%, Sr 19%", "motion": "shifts AsO₄ groups"}, {"frequency_cm-1": 114, "symmetry": "Bu", "relative_intensity": null, "raman_active": false, "kinetic_energy": "Sr 74%, O 24%"}, {"frequency_cm-1": 115, "symmetry": "Au (∥ c)", "relative_intensity": 0, "raman_active": false, "kinetic_energy": "O 48%, Sr 43%"}, {"frequency_cm-1": 121, "symmetry": "E2g", "relative_intensity": null, "raman_active": true, "kinetic_energy": "O 38%, As 36%, Sr 26%", "motion": "shifts AsO₄ groups"}, {"frequency_cm-1": 126, "symmetry": "Au (∥ c)", "relative_intensity": 4, "raman_active": false, "kinetic_energy": "Sr 55%, O 29%, Cl 16%"}, {"frequency_cm-1": 127, "symmetry": "Bu", "relative_intensity": null, "raman_active": false, "kinetic_energy": "Sr 61%, O 22%, As 16%"}, {"frequency_cm-1": 131, "symmetry": "E2u", "relative_intensity": null, "raman_active": false, "kinetic_energy": "Sr 44%, Cl 34%, O 19%"}, {"frequency_cm-1": 136, "symmetry": "E1g", "relative_intensity": null, "raman_active": true, "kinetic_energy": "O 50%, Sr 48%"}, {"frequency_cm-1": 141, "symmetry": "Ag", "relative_intensity": null, "raman_active": true, "kinetic_energy": "Sr 40%, As 33%, O 27%"}, {"frequency_cm-1": 147, "symmetry": "E1u (⊥ c)", "relative_intensity": 16, "raman_active": false, "kinetic_energy": "Sr 75%"}, {"frequency_cm-1": 149, "symmetry": "E2g", "relative_intensity": null, "raman_active": true, "kinetic_energy": "O 47%, As 32%, Sr 21%", "motion": "shifts AsO₄ groups"}, {"frequency_cm-1": 157, "symmetry": "Ag", "relative_intensity": null, "raman_active": true, "kinetic_energy": "Sr 79%"}, {"frequency_cm-1": 157, "symmetry": "Bg", "relative_intensity": null, "raman_active": false, "kinetic_energy": "O 45%, Sr 38%, As 17%"}, {"frequency_cm-1": 161, "symmetry": "E1u (⊥ c)", "relative_intensity": 6, "raman_active": false, "kinetic_energy": "O 33%, Sr 24%, As 24%"}, {"frequency_cm-1": 163, "symmetry": "Bu", "relative_intensity": null, "raman_active": false, "kinetic_energy": "Cl 75%, O 16%"}, {"frequency_cm-1": 166, "symmetry": "E2u", "relative_intensity": null, "raman_active": false, "kinetic_energy": "Sr 34%, O 28%, Cl 20%"}, {"frequency_cm-1": 167, "symmetry": "E2g", "relative_intensity": null, "raman_active": true, "kinetic_energy": "Sr 81%"}, {"frequency_cm-1": 169, "symmetry": "E1g", "relative_intensity": null, "raman_active": true, "kinetic_energy": "O 39%, Sr 36%, As 25%"}, {"frequency_cm-1": 170, "symmetry": "Bu", "relative_intensity": null, "raman_active": false, "kinetic_energy": "As 50%, O 31%, Cl 16%", "motion": "shifts AsO₄ groups"}, {"frequency_cm-1": 177, "symmetry": "E1u (⊥ c)", "relative_intensity": 9, "raman_active": false, "kinetic_energy": "Cl 45%, As 19%, O 18%"}, {"frequency_cm-1": 186, "symmetry": "Bg", "relative_intensity": null, "raman_active": false, "kinetic_energy": "Sr 46%, As 27%, O 27%"}, {"frequency_cm-1": 189, "symmetry": "Au (∥ c)", "relative_intensity": 15, "raman_active": false, "kinetic_energy": "Sr 43%, O 29%, As 27%"}, {"frequency_cm-1": 193, "symmetry": "E2u", "relative_intensity": null, "raman_active": false, "kinetic_energy": "O 55%, Cl 33%"}, {"frequency_cm-1": 194, "symmetry": "Ag", "relative_intensity": null, "raman_active": true, "kinetic_energy": "O 85%", "motion": "turns AsO₄ groups"}, {"frequency_cm-1": 197, "symmetry": "E2g", "relative_intensity": null, "raman_active": true, "kinetic_energy": "O 53%, Sr 24%, As 23%"}, {"frequency_cm-1": 198, "symmetry": "Bu", "relative_intensity": null, "raman_active": false, "kinetic_energy": "O 64%, Sr 19%"}, {"frequency_cm-1": 204, "symmetry": "Ag", "relative_intensity": null, "raman_active": true, "kinetic_energy": "Sr 75%, O 16%"}, {"frequency_cm-1": 208, "symmetry": "Bu", "relative_intensity": null, "raman_active": false, "kinetic_energy": "Sr 92%"}, {"frequency_cm-1": 223, "symmetry": "E1u (⊥ c)", "relative_intensity": 3, "raman_active": false, "kinetic_energy": "O 61%, Sr 18%"}, {"frequency_cm-1": 233, "symmetry": "E1g", "relative_intensity": null, "raman_active": true, "kinetic_energy": "O 86%", "motion": "turns AsO₄ groups"}, {"frequency_cm-1": 233, "symmetry": "E2u", "relative_intensity": null, "raman_active": false, "kinetic_energy": "O 86%", "motion": "turns AsO₄ groups"}, {"frequency_cm-1": 234, "symmetry": "Au (∥ c)", "relative_intensity": 2, "raman_active": false, "kinetic_energy": "O 93%", "motion": "turns AsO₄ groups"}, {"frequency_cm-1": 235, "symmetry": "Bg", "relative_intensity": null, "raman_active": false, "kinetic_energy": "O 86%", "motion": "turns AsO₄ groups"}, {"frequency_cm-1": 331, "symmetry": "Bg", "relative_intensity": null, "raman_active": false, "kinetic_energy": "O 98%", "motion": "bends AsO₄ groups"}, {"frequency_cm-1": 334, "symmetry": "E1g", "relative_intensity": null, "raman_active": true, "kinetic_energy": "O 98%", "motion": "bends AsO₄ groups"}, {"frequency_cm-1": 343, "symmetry": "E2u", "relative_intensity": null, "raman_active": false, "kinetic_energy": "O 98%", "motion": "bends AsO₄ groups"}, {"frequency_cm-1": 347, "symmetry": "Ag", "relative_intensity": null, "raman_active": true, "kinetic_energy": "O 92%", "motion": "bends AsO₄ groups"}, {"frequency_cm-1": 352, "symmetry": "E2g", "relative_intensity": null, "raman_active": true, "kinetic_energy": "O 97%", "motion": "bends AsO₄ groups"}, {"frequency_cm-1": 367, "symmetry": "Bu", "relative_intensity": null, "raman_active": false, "kinetic_energy": "O 80%, As 19%", "motion": "bends AsO₄ groups"}, {"frequency_cm-1": 368, "symmetry": "E1u (⊥ c)", "relative_intensity": 7, "raman_active": false, "kinetic_energy": "O 91%", "motion": "bends AsO₄ groups"}, {"frequency_cm-1": 378, "symmetry": "Au (∥ c)", "relative_intensity": 32, "raman_active": false, "kinetic_energy": "O 78%, As 21%", "motion": "bends AsO₄ groups"}, {"frequency_cm-1": 383, "symmetry": "E1u (⊥ c)", "relative_intensity": 16, "raman_active": false, "kinetic_energy": "O 78%, As 21%", "motion": "bends AsO₄ groups"}, {"frequency_cm-1": 383, "symmetry": "E2u", "relative_intensity": null, "raman_active": false, "kinetic_energy": "O 79%, As 20%", "motion": "bends AsO₄ groups"}, {"frequency_cm-1": 385, "symmetry": "Au (∥ c)", "relative_intensity": 0, "raman_active": false, "kinetic_energy": "O 98%", "motion": "bends AsO₄ groups"}, {"frequency_cm-1": 388, "symmetry": "E2g", "relative_intensity": null, "raman_active": true, "kinetic_energy": "O 72%, As 27%", "motion": "bends AsO₄ groups"}, {"frequency_cm-1": 399, "symmetry": "Bu", "relative_intensity": null, "raman_active": false, "kinetic_energy": "O 84%", "motion": "bends AsO₄ groups"}, {"frequency_cm-1": 411, "symmetry": "Ag", "relative_intensity": null, "raman_active": true, "kinetic_energy": "O 78%, As 20%", "motion": "bends AsO₄ groups"}, {"frequency_cm-1": 421, "symmetry": "E1g", "relative_intensity": null, "raman_active": true, "kinetic_energy": "O 81%, As 18%", "motion": "bends AsO₄ groups"}, {"frequency_cm-1": 428, "symmetry": "E1u (⊥ c)", "relative_intensity": 28, "raman_active": false, "kinetic_energy": "O 79%, As 20%", "motion": "bends AsO₄ groups"}, {"frequency_cm-1": 445, "symmetry": "Ag", "relative_intensity": null, "raman_active": true, "kinetic_energy": "O 80%, As 18%", "motion": "bends AsO₄ groups"}, {"frequency_cm-1": 447, "symmetry": "Bg", "relative_intensity": null, "raman_active": false, "kinetic_energy": "O 86%", "motion": "bends AsO₄ groups"}, {"frequency_cm-1": 453, "symmetry": "E2g", "relative_intensity": null, "raman_active": true, "kinetic_energy": "O 82%, As 16%", "motion": "bends AsO₄ groups"}, {"frequency_cm-1": 458, "symmetry": "Bu", "relative_intensity": null, "raman_active": false, "kinetic_energy": "O 87%", "motion": "bends AsO₄ groups"}, {"frequency_cm-1": 805, "symmetry": "E2g", "relative_intensity": null, "raman_active": true, "kinetic_energy": "O 82%, As 18%", "motion": "stretches As–O antisymmetrically"}, {"frequency_cm-1": 806, "symmetry": "Ag", "relative_intensity": null, "raman_active": true, "kinetic_energy": "O 84%, As 16%", "motion": "stretches As–O antisymmetrically"}, {"frequency_cm-1": 806, "symmetry": "Bu", "relative_intensity": null, "raman_active": false, "kinetic_energy": "O 86%", "motion": "stretches As–O"}, {"frequency_cm-1": 811, "symmetry": "E1u (⊥ c)", "relative_intensity": 100, "raman_active": false, "kinetic_energy": "O 82%, As 18%", "motion": "stretches As–O antisymmetrically"}, {"frequency_cm-1": 815, "symmetry": "Au (∥ c)", "relative_intensity": 56, "raman_active": false, "kinetic_energy": "O 81%, As 19%", "motion": "stretches As–O antisymmetrically"}, {"frequency_cm-1": 818, "symmetry": "E1g", "relative_intensity": null, "raman_active": true, "kinetic_energy": "O 80%, As 20%", "motion": "stretches As–O antisymmetrically"}, {"frequency_cm-1": 820, "symmetry": "E2u", "relative_intensity": null, "raman_active": false, "kinetic_energy": "O 80%, As 19%", "motion": "stretches As–O antisymmetrically"}, {"frequency_cm-1": 824, "symmetry": "E2g", "relative_intensity": null, "raman_active": true, "kinetic_energy": "O 88%", "motion": "stretches As–O"}, {"frequency_cm-1": 829, "symmetry": "E1u (⊥ c)", "relative_intensity": 3, "raman_active": false, "kinetic_energy": "O 95%", "motion": "stretches As–O"}, {"frequency_cm-1": 830, "symmetry": "Bg", "relative_intensity": null, "raman_active": false, "kinetic_energy": "O 79%, As 21%", "motion": "stretches As–O antisymmetrically"}, {"frequency_cm-1": 833, "symmetry": "Ag", "relative_intensity": null, "raman_active": true, "kinetic_energy": "O 95%", "motion": "stretches As–O"}, {"frequency_cm-1": 837, "symmetry": "Bu", "relative_intensity": null, "raman_active": false, "kinetic_energy": "O 95%", "motion": "stretches As–O"}, {"frequency_cm-1": 841, "symmetry": "E2g", "relative_intensity": null, "raman_active": true, "kinetic_energy": "O 90%", "motion": "stretches As–O"}, {"frequency_cm-1": 846, "symmetry": "E1u (⊥ c)", "relative_intensity": 11, "raman_active": false, "kinetic_energy": "O 82%, As 18%", "motion": "stretches As–O antisymmetrically"}, {"frequency_cm-1": 847, "symmetry": "Ag", "relative_intensity": null, "raman_active": true, "kinetic_energy": "O 81%, As 18%", "motion": "stretches As–O antisymmetrically"}, {"frequency_cm-1": 882, "symmetry": "Bu", "relative_intensity": null, "raman_active": false, "kinetic_energy": "O 78%, As 22%", "motion": "stretches As–O antisymmetrically"}]}, "structure": {"cell": {"a": 10.23, "c": 7.267}, "sites": [["Sr", "4f", "1/3", "2/3", 0.0023], ["Sr", "6h", 0.2519, 0.0001, 0.25], ["As", "6h", 0.4078, 0.3745, 0.25], ["O", "6h", 0.1554, 0.6658, 0.25], ["O", "6h", 0.5285, 0.1279, 0.25], ["O", "12i", 0.0948, 0.3552, 0.5638], ["Cl", "2b", 0, 0, 0]], "relaxed_in": "r²SCAN", "starting_structure": "a calculated one from the Materials Project"}, "ground_state": {"method": "r²SCAN", "program": "dft", "energy_above_hull_meV_per_atom": 0, "magnetic_order": "none"}, "notes_on_the_results": {"notes": ["The Born charges, as means over directions and each element's atoms, are 2.53 for Sr, 3.22 for As, −1.75 for O and −1.24 for Cl. A line's dipole needn't follow from the mean Born charges, since their principal values run from −2.61 to −1.31 for O."]}, "run_times": {"this_property": ["r²SCAN DFPT Γ-point phonons, permittivity and Born charges with their ground state (42 atoms, 36 k-points, further k-points of its own for the field's response): 5.4 min on 16 vCPUs (Intel Xeon)."]}}